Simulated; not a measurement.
{"formula": "Cu2PuBr8", "space_group": "C2/m", "property": "relaxed structure and formation energy", "method": {"name": "r²SCAN+rVV10", "program": "dft", "known_error": "On compounds of Pa to Cm in our tests, with or without rVV10, it missed over 50 measured formation enthalpies by 0.07 to 0.08 eV per atom and 147 volumes by 2.2% on average."}, "notes": ["A learned potential took the relaxation's first steps, and DFT finished it. No distortion of lower symmetry was looked for, except any that an order of spins or orbitals brings, so the crystal may be unstable against one.", "The values with spin–orbit coupling rest on a further run, with no atom moved and the spins started along c. All the others leave it out. With Pa to Cm we haven't tested the coupling's effect on the formation energy against measurement, and it can differ much between functionals and between programs.", "The hull is built from a list of measured and predicted phases of these elements, in the same method. Most of those were relaxed by a learned potential and then loosely by DFT, which in a few left the potential's cell as it was.", "In our tests the cohesive energies of 22 transition metals missed by 0.4 eV per atom on average, and a compound carries its elements' errors in proportion.", "In our tests the cohesive energies of Th to Cm missed by up to 1 eV per atom.", "The density takes Pu's mass number as 244.", "A label such as Br1 counts that element's sites, in the structure's order.", "The formation energy is relative to fcc Cu, distorted δ-Pu (not its usual form, antiferromagnetic in r²SCAN+rVV10, unlike the real metal) and solid Br₂.", "Our list of phases has no other structure of this formula, so none was compared.", "r²SCAN binds monovalent Cu in halides too weakly against divalent Cu and the metal, by 0.3 to 0.5 eV for each Cu atom in our tests against measurement. So it makes the real CuCl, CuBr and CuI unstable, and halides with less Cu too stable.", "A partly filled 5f shell has several states in r²SCAN, and a calculation can end in one that is up to 0.1 eV per atom above the lowest, with another gap and another ranking of the magnetic orders.", "The moments on plutonium are the spins alone, without the orbital moment, which opposes the spin and is usually as large or larger. The real moments on plutonium, and their order, may be quite different, or they may vanish. With five 5f electrons plutonium's real moment is about 1 μB at most, and with six it is zero, so a larger spin here doesn't mean a larger real moment.", "Plutonium has no stable isotope, so this crystal is radioactive.", "r²SCAN+rVV10 can choose the wrong magnetic order, or give one to a crystal that really has none."], "caution": "Some of these results are doubtful; see the notes after them.", "structure": {"cell": {"a": 10.897, "b": 10.337, "c": 6.305, "beta": 104.54}, "sites": [["Cu", "4i", 0.1936, 0, 0.6616], ["Pu", "2a", 0, 0, 0], ["Br", "4i", 0.2371, 0, 0.3151], ["Br", "4i", 0.4207, 0, 0.8185], ["Br", "8j", 0.1035, 0.1877, 0.786]], "relaxed_in": "r²SCAN+rVV10", "before_relaxation": {"source": "a calculated one from the Alexandria database", "space_group": "C2/m", "cell": {"a": 11.173, "b": 11.807, "c": 6.544, "beta": 106.07}, "sites": [["Cu", "4i", 0.1941, 0, 0.6823], ["Pu", "2a", 0, 0, 0], ["Br", "4i", 0.226, 0, 0.3365], ["Br", "4i", 0.4225, 0, 0.8195], ["Br", "8j", 0.1035, 0.1652, 0.7992]]}}, "values": {"formation_energy_eV_per_atom": -0.855, "energy_above_hull_meV_per_atom": 94, "cohesive_energy_eV_per_atom": 3.02, "band_gap_eV": 0.47, "gap_is_direct": false, "least_direct_gap_eV": 0.5, "density_g_per_cm3": 4.88, "volume_Å3_per_atom": 31.25, "magnetic_order": "ferromagnetic", "kind_of_order_is_decided_in_this_method": false, "net_moment_μB_per_formula_unit": 4.0, "formation_energy_with_spin_orbit_eV_per_atom": -0.861, "band_gap_with_spin_orbit_eV": 0.6, "dimensions_of_bonding": 2, "is_polar": false, "nearest_neighbours_Å": {"Cu–Br": 2.35, "Pu–Br": 2.76}, "neighbours": {"Cu": "4 Br (1 at 2.35, 2 at 2.39 and 1 at 2.42 Å) [CuBr₄, with angles of 87, 108, 109 and 120°]", "Pu": "6 Br (4 at 2.76 and 2 at 2.84 Å) [PuBr₆ octahedron, angles 86 to 94°]", "Br1": "1 Cu at 2.35 Å and 1 Pu at 2.84 Å", "Br2": "1 Cu at 2.42 Å and 1 Br at 2.50 Å (Cu–Br–Br 141°)", "Br3": "1 Cu at 2.39 Å and 1 Pu at 2.76 Å"}, "shortest_distances_of_other_pairs_Å": {"Cu–Pu": 3.36}, "lowest_mixture_of_other_formulas": [{"formula": "CuBr2", "space_group": "C2/m", "share_of_atoms": 0.545, "formation_energy_eV_per_atom": -0.422, "structure_is_from": "the Materials Project"}, {"formula": "PuBr4", "space_group": "C2/c", "share_of_atoms": 0.455, "formation_energy_eV_per_atom": -1.583, "structure_is_by_analogy": true}], "energy_above_that_mixture_meV_per_atom": 94}, "notes_on_the_results": {"notes": ["Through its 4 Br, Cu shares an edge with 1 Pu, and a corner with 1 Pu. Through its 6 Br, Pu shares edges with 2 Cu, and corners with 2 Cu.", "The strongest bonds, judged by their lengths, form layers, and the shortest contact between those is Br–Br at 3.79 Å.", "The magnetic order is undecided, since the lowest states are too close to rank with confidence.", "The band gap is indirect, from a point near k = (0.07, 0, −0.26) to the zone-boundary point k = (0, 0, 0.5). At their nearest, the two edges' k-points lie 0.27 Å⁻¹ apart. Both edges of the gap belong to the majority spin. The least direct gap within one spin lies at the zone-boundary point k = (0, 0, 0.5). r²SCAN puts the filled 5f levels of plutonium too high and the empty ones too low, so the real gap may be much wider than r²SCAN's, as it was by 1.5 to 2 eV in our tests of three dioxides. Here k is in the reciprocal axes of the conventional cell.", "Spin–orbit coupling changes the gap by at most a third, and on average narrows the direct gaps by under a third of the least one, so the bands are taken not to be inverted by it."]}, "run_times": {"relaxation_and_ground_state": ["The learned potential PET-OMat, first guess at the structure, which DFT may not use (11 atoms): 8 s on 4 vCPUs (AMD EPYC).", "r²SCAN+rVV10 single point (11 atoms, 24 k-points, spin-polarised): 7.8 min on 4 vCPUs (Intel Xeon).", "r²SCAN+rVV10 single point, 15 runs (spin-polarised): from 14 s (11 atoms, 64 k-points, light settings) to 5.2 min (22 atoms, 40 k-points, light settings) on 16 vCPUs, summing to 17 min.", "r²SCAN+rVV10 relaxation, 4 runs (spin-polarised): from 53 s (11 atoms, 120 k-points, 2 steps) to 2.9 min (11 atoms, 48 k-points, 14 steps) on 16 vCPUs, summing to 7.5 min.", "r²SCAN+rVV10 single point with band energies, 4 runs (11 atoms, spin-polarised): from 33 s (120 k-points, bands at 46 k-points) to 98 s (120 k-points, bands at 22 k-points) on 16 vCPUs, summing to 3.7 min.", "r²SCAN+rVV10+SOC single point with band energies, 2 runs (11 atoms, 40 k-points): 2.6 min (bands at 17 k-points) and 7.6 min (with a search for the band edges over many further k-points) on 16 vCPUs.", "Together these used 11 vCPU-hours."]}}